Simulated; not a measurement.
{"formula": "KTlPdBr4", "space_group": "Pmmm", "property": "band gap", "method": {"name": "HSE06, without phonons or spin–orbit coupling, but for the values that name the coupling", "program": "dft", "known_error": "In our tests on nine compounds of Pd, Pt or Ir without moments, none an oxide, fluoride or chloride, HSE06 missed the measured gap by 0.3 eV on average, either way."}, "notes": ["HSE06's band edges were sought on its k-mesh, at points where the ground state's bands lie at or near their edges, and where its own levels pointed to a narrower gap. So a place that symmetry doesn't fix is usually taken from those bands, and is only rough.", "The change that spin–orbit coupling makes to the gap is from HSE06 made self-consistent with it.", "In our tests on five halides of Tl or Pb, HSE06's gap with the coupling was 0.4 to 1.0 eV narrower than the measured one.", "Coordinates of k are in the reciprocal axes of the conventional cell."], "structure": {"cell": {"a": 4.232, "b": 7.354, "c": 7.422}, "sites": [["K", "1a", 0, 0, 0], ["Tl", "1g", 0, 0.5, 0.5], ["Pd", "1f", 0.5, 0.5, 0], ["Br", "4v", 0.5, 0.2631, 0.233]], "relaxed_in": "r²SCAN+rVV10", "starting_structure": "a calculated one from the Open Quantum Materials Database"}, "values": {"band_gap_eV": 2.01, "gap_type": "indirect", "valence_top_at": "near k = (0.19, 0.5, 0.5)", "conduction_bottom_at": "zone-boundary point k = (0, 0.5, 0.5)", "least_direct_gap_eV": 2.06, "least_direct_gap_at": "near k = (0.15, 0.5, 0.5)", "band_gap_with_spin_orbit_eV": 1.99, "least_direct_gap_with_spin_orbit_eV": 2.04}, "ground_state": {"method": "r²SCAN+rVV10", "program": "dft", "energy_above_hull_meV_per_atom": 7, "band_gap_eV": 1.14, "band_gap_with_spin_orbit_eV": 1.07, "magnetic_order": "none"}, "notes_on_the_results": {"notes": ["At their nearest, the two edges' k-points lie 0.28 Å⁻¹ apart."]}, "run_times": {"this_property": ["HSE06 single point with band energies, 2 runs (7 atoms): 23 s (72 k-points, bands at 6 k-points) and 24 s (16 k-points, bands at 2 k-points) on 16 vCPUs (Intel Xeon).", "HSE06+SOC single point with band energies (7 atoms, 16 k-points, bands at 2 k-points): 94 s on 16 vCPUs (Intel Xeon).", "Together these used 38 vCPU-minutes."]}}